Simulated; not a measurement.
{"formula": "Ag2GaAlTe4", "space_group": "I-4", "property": "point defect", "of": {"defect": "Tm on Ag's site", "site": ["Ag", "2a", 0, 0, 0]}, "method": {"name": "HSE06 supercell at one k-point, with the atoms held where r²SCAN+rVV10 left them after a search in PBEsol, and corrected for its size, with the 4f electrons of Tm held in the core, as many as Tm³⁺ has", "program": "VASP 6.6.1, with our DFT code for the band gap and the permittivities, and pydefect 0.10.1 for the correction", "known_error": "This sort of defect wasn't checked systematically, but donors' levels deeper than 0.1 eV were 0.3 eV from measured ones on average, and anion vacancies' 0.5 eV; any level at which the 4f shell of Tm gains or loses an electron is missing, and so is any charge that needs one."}, "notes": ["Only the nearest neighbours are listed, so longer bonds may be left out.", "The remaining notes are on the crystal's structure and ground state.", "r²SCAN+rVV10 puts Cu's and Ag's filled d levels too high, so such a compound's gap is typically 0.6 to 1.1 eV too narrow, and can close.", "With spin–orbit coupling a gap in r²SCAN+rVV10 is usually too narrow, so it needn't be nearer the real one than the gap without."], "caution": "Some of these results are doubtful; see the notes after them.", "values": {"host_band_gap_eV": 1.64, "stable_charges": [2, 1, 0], "further_charges_may_be_stable": true, "transition_levels": [{"charges": "+2/+1", "above_valence_band_eV": 1.26, "below_conduction_band_eV": 0.38}, {"charges": "+1/0", "above_valence_band_eV": 1.55, "below_conduction_band_eV": 0.09}]}, "structure": {"cell": {"a": 6.339, "c": 12.021}, "sites": [["Ag", "2a", 0, 0, 0], ["Ag", "2c", 0, 0.5, 0.25], ["Ga", "2b", 0, 0, 0.5], ["Al", "2d", 0, 0.5, 0.75], ["Te", "8g", 0.2305, 0.25, 0.6254]], "relaxed_in": "r²SCAN+rVV10", "starting_structure": "a calculated one from the Open Quantum Materials Database"}, "ground_state": {"method": "r²SCAN+rVV10", "program": "our DFT code", "energy_above_hull_meV_per_atom": 1, "magnetic_order": "none"}, "notes_on_the_results": {"notes": ["Charges from +2 to 0 were calculated, in a supercell of 48 atoms whose images lie 11.7 Å apart. There, at one mean-value k-point, away from Γ, VASP relaxed ten defect structures with PBEsol, and then, with r²SCAN+rVV10, the best at each charge that the defect held. A relaxation stops, often at its first step in the second functional, once it is predicted to gain under 4 meV more in the first or 8 meV in the second, and that gain is counted. One that runs out of steps may have up to 50 meV left. The size correction (after Kumagai and Oba) uses a static permittivity of 10.6 to 10.8 by axis. Of two sites it is on the one that is lowest at a charge of +2, by 0.03 eV in PBEsol. Its other charges were started only there, and on another site its levels may differ.", "VASP then ran HSE06 on four of the defect's structures and on the perfect cell, with the atoms held. Those are the states that were stable in r²SCAN or might become so, and the hybrid hasn't tested any other charge. The valence-band top is the perfect cell's highest level, moved by r²SCAN's step from its k-point to the true top, and the gap of 1.6 eV is HSE06's by our DFT code. These values leave out spin–orbit coupling, which narrows the ground state's gap by 0.17 eV.", "As the Fermi level rises through the gap, the defect's charge goes from +2 to +1, then 0. (+2/+1) lies 1.26 eV above the valence-band top and 0.38 eV below the conduction-band bottom. (+1/0) lies 1.55 eV above the valence-band top and 0.09 eV below the conduction-band bottom. No negative state was found to be stable in the gap.", "Counting from the valence-band top, the study from r²SCAN+rVV10's energies, in the same gap, has (+2/+1) at 1.16 eV; (+1/0) at 1.44 eV.", "At a charge of +2, it has 4 Te at 2.89 Å, where Ag had 4 Te at 2.78 Å. At a charge of +1, with one unpaired electron and 50% of the atoms' spin on one Tm, it has 4 Te at 2.88 Å, where Ag had 4 Te at 2.78 Å. At a charge of 0, it has 4 Te at 2.80 to 2.90 Å, where Ag had 4 Te at 2.78 Å, and lies 0.5 Å off the site.", "The 4f electrons of Tm are held in the core, so any band edge, level or trapping that they would bring is left out. No run was made at a negative charge, since the search stops where PBEsol shows no level of the defect's own for more electrons, so such a state isn't ruled out."]}, "run_times": {"this_property": ["Our DFT code, r²SCAN single point, 2 runs (8 atoms): 11 s (36 k-points) and 14 s (144 k-points) on 4 vCPUs.", "Our DFT code, r²SCAN single point with band energies, 3 runs (8 atoms): from 9 s (75 k-points, bands at 4 k-points) to 19 s (36 k-points, bands at 62 k-points) on 4 vCPUs (AMD EPYC), summing to 39 s.", "Our DFT code, HSE06 single point with band energies (8 atoms, 75 k-points, bands at 4 k-points): 2.1 min on 16 vCPUs (AMD EPYC).", "Our DFT code, r²SCAN DFPT Γ-point phonons, permittivity and Born charges with their ground state (8 atoms, 5×5×5 k-mesh, 7×7×7 k-mesh for the density and further k-points of its own for the field's response): 86 s on 16 vCPUs (AMD EPYC).", "pydefect, finite-size charge corrections, 17 runs: 2 to 3 s each on 4 vCPUs, summing to 35 s.", "Its runs, timed or not, include those on the perfect crystal, and the semilocal search for the defect's structures."]}}